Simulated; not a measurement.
{"formula": "Ho3In5", "space_group": "Cmcm", "property": "electric field gradients and quadrupole couplings", "method": {"name": "r²SCAN", "program": "our DFT code", "known_error": "In our tests on 74 crystals, 83 quadrupole couplings of various elements lay typically 10% from the measured ones, and within 25% four times in five, though small ones can be far off."}, "notes": ["The gradients are for atoms at rest. Vzz is the tensor's principal value of largest size. A coupling is the size of eQVzz/h, for the isotope's tabulated quadrupole moment Q (Stone, IAEA, INDC(NDS)-0833, 2021). A site's number counts its element's sites in the structure's order.", "Spin–orbit coupling is left out, which can move the gradients at and beside In. In our tests it moved some heavy elements' by next to nothing, and Bi's in Bi₂Se₃ by over half.", "In our tests on five metals of lanthanides with 4f in the core, each relaxed in both codes, our DFT code's and VASP's gradients at atoms other than the lanthanide and Pt differed by up to a quarter, and small ones and their asymmetries by more.", "Any hyperfine field from the 4f moments of Ho is left out.", "The remaining notes are on the crystal's structure and ground state.", "Ho is calculated as trivalent, with its 4f electrons held in the core, so their moment and levels are left out. Its PAW file is pslibrary's, regenerated with an added f projector that was set by agreement with VASP."], "caution": "Some of these results are doubtful; see the notes after them.", "structure": {"cell": {"a": 9.796, "b": 7.993, "c": 10.313}, "sites": [["Ho", "4c", 0, 0.122, 0.25], ["Ho", "8e", 0.2964, 0, 0], ["In", "4c", 0, 0.507, 0.25], ["In", "8f", 0, 0.1918, 0.545], ["In", "8g", 0.217, 0.792, 0.25]], "relaxed_in": "r²SCAN", "starting_structure": "a calculated one from the Materials Project"}, "values": {"sites": {"Ho1": {"Vzz_1e21_V_per_m2": null}, "Ho2": {"Vzz_1e21_V_per_m2": null}, "In1": {"Vzz_1e21_V_per_m2": -8.56, "asymmetry": 0.38, "Vzz_axis": "along c", "isotope": "115In", "quadrupole_coupling_size_MHz": 160, "highest_NQR_line_MHz": 26.3}, "In2": {"Vzz_1e21_V_per_m2": 6.39, "asymmetry": 0.19, "Vzz_axis": "towards a neighbouring In", "isotope": "115In", "quadrupole_coupling_size_MHz": 119, "highest_NQR_line_MHz": 19.8}, "In3": {"Vzz_1e21_V_per_m2": 9.92, "asymmetry": 0.03, "Vzz_axis": "towards a neighbouring In", "isotope": "115In", "quadrupole_coupling_size_MHz": 185, "highest_NQR_line_MHz": 30.9}}}, "ground_state": {"method": "r²SCAN", "program": "our DFT code", "energy_above_hull_meV_per_atom": 0, "magnetic_order_without_4f_moments": "none"}, "notes_on_the_results": {"notes": ["In 10²¹ V/m², Vzz comes out as −1.44 (asymmetry 0.56) at Ho1 and −4.72 (asymmetry 1.00) at Ho2. That isn't given as a value, since the 4f electrons are frozen as a round shell, which leaves out their own gradient.", "By Löwdin's projections, In1's p orbital along the axis of Vzz holds 0.78 electrons, and the two across it 0.65 each on average; In2's p orbital along the axis of Vzz holds 0.68 electrons, and the two across it 0.79 each on average; In3's p orbital along the axis of Vzz holds 0.64 electrons, and the two across it 0.80 each on average. These counts move charge from anions to cations, so they compare only between sites with like neighbours, and to about 0.03 electron. In our tests an imbalance of under 0.2 electron followed the gradient poorly.", "Where the asymmetry is near 1, Vzz's sign and axis say little."]}, "run_times": {"this_property": ["Our DFT code, r²SCAN single point with electric field gradients, 2 runs (16 atoms): 16 s (240 k-points) and 20 s (500 k-points) on 16 vCPUs (AMD EPYC).", "Our DFT code, r²SCAN single point (16 atoms, 240 k-points): 20 s on 16 vCPUs (AMD EPYC).", "Together these used 15 vCPU-minutes."]}}